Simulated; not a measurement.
{"formula": "ZnSnSbAs", "space_group": "Cc", "property": "point defect", "of": {"defect": "Nb on Sn's site"}, "method": {"name": "DD-RSH-CAM supercell at one k-point, with the atoms held where r²SCAN+rVV10 left them after a search in PBEsol, and corrected for its size", "program": "Our DFT code for the hybrid's energies, with VASP 6.6.1 for the search and the defect's orbitals, our DFT code for the band gap and the permittivities, our DFT code for the step to the valence-band top, and pydefect 0.10.1 for the correction", "known_error": "Seventeen donors' levels were 0.19 eV from measured ones on average, but the six deeper than 0.1 eV were 0.4 off and the worst 1.7. Any check of this hybrid's levels against measurement, here or in the notes, used r²SCAN's step from the supercell's highest filled level to the valence-band top. None was repeated with the hybrid's own step, which is used here. That step is calculated in our DFT code. Those checks against measurement, and any on this hybrid's levels in the notes, took its energies from VASP, and weren't repeated with our DFT code's, which are used here."}, "notes": ["Those differ slightly, which adds to the error of any difference between the runs, and can by itself fail a check.", "Where Nb has a partly filled d or f shell, its levels are less sure, since its structures and spins come from semilocal functionals, and a hybrid too can misplace such a shell.", "Each charge's spin was chosen at a k-point that splits degenerate levels, and in PBEsol unless another came close there, so a higher one may be the true one. Only the nearest neighbours are listed, so longer bonds may be left out.", "The remaining notes are on the crystal's structure and ground state.", "The ground state's two gaps alone don't show whether spin–orbit coupling has inverted the bands.", "With spin–orbit coupling a gap in r²SCAN+rVV10 is usually too narrow, unless the bands are inverted, so it needn't be nearer the real one than the gap without."], "caution": "Some of these results are doubtful; see the notes after them.", "values": {"host_band_gap_eV": 0.59, "stable_charges": [0, -1], "transition_levels": [{"charges": "0/-1", "above_valence_band_eV": 0.34, "below_conduction_band_eV": 0.24}]}, "structure": {"cell": {"a": 8.575, "b": 8.574, "c": 7.418, "beta": 125.18}, "sites": [["Zn", "4a", 0, 0.1393, 0], ["Sn", "4a", 0.025, 0.3851, 0.5], ["Sb", "4a", 0.1249, 0.1114, 0.7507], ["As", "4a", 0.1498, 0.3632, 0.2494]], "relaxed_in": "r²SCAN+rVV10", "starting_structure": "a calculated one from the Open Quantum Materials Database"}, "ground_state": {"method": "r²SCAN+rVV10", "program": "our DFT code", "energy_above_hull_meV_per_atom": 12, "magnetic_order": "none"}, "notes_on_the_results": {"notes": ["Charges from +1 to −3 were calculated, in a supercell of 48 atoms whose images lie 11.3 Å apart. There, at one mean-value k-point, away from Γ, VASP relaxed 16 defect structures with PBEsol, and then, with r²SCAN+rVV10, the best at each charge that the defect held. A relaxation stops, often at its first step in the second functional, once it is predicted to gain under 4 meV more in the first or 8 meV in the second, and that gain is counted. One that runs out of steps may have up to 50 meV left. The size correction (after Kumagai and Oba) uses a static permittivity of 14.4 to 17.0 by axis, from our DFT code's perturbation theory with r²SCAN. That functional gives this crystal a direct gap of only 0.19 eV, so the permittivity is a rough one, from a coarse k-mesh that avoids the points of high symmetry.", "VASP then ran DD-RSH-CAM on four of the defect's structures and on the perfect cell, with the atoms held. Those are the states that were stable in r²SCAN or might become so, with any other spin that lay lowest in PBEsol but that neither of the two could hold, and the hybrid hasn't tested any other charge. The valence-band top is the perfect cell's highest level, moved by DD-RSH-CAM's own step from its k-point to the true top, and the gap of 0.6 eV is DD-RSH-CAM's by our DFT code. These values leave out spin–orbit coupling, which narrows the ground state's gap by 0.11 eV. The step from the perfect cell's highest filled level to the valence-band top is 0.62 eV, by two DD-RSH-CAM runs in our DFT code on r²SCAN+rVV10's structures: the perfect supercell at its one k-point, and the crystal's own cell on a k-mesh. Having only one k-point shifts that level, usually downwards through the exact exchange, and counting the step from it cancels that error. DD-RSH-CAM's share of exact exchange falls from 100% at short range to 6% at long range, which is the inverse of the crystal's electronic permittivity, and is half way between at 0.4 Å. Our DFT code then ran each of VASP's DD-RSH-CAM supercells again, with its own PAW files, starting from VASP's spins, and sought no other spin. The hybrid's energies and forces, the potentials for its size corrections and the perfect cell's levels are all our DFT code's. VASP's runs give only the shapes and heights of the defect's orbitals, which decide whether a state counts, and the atoms' shares of the spin.", "As the Fermi level rises through the gap, the defect's charge goes from 0 to −1. (0/−1) lies 0.34 eV above the valence-band top and 0.24 eV below the conduction-band bottom. No positive state was found to be stable in the gap (though the crossing (+1/0) lies only 0.20 eV inside the valence band).", "Counting from the valence-band top, the study from r²SCAN+rVV10's energies, in HSE06's gap of 0.5 eV, has (0/−1) at 0.33 eV. That puts (0/−1) 0.19 eV below HSE06's conduction-band bottom.", "At a charge of 0, with one unpaired electron and 78% of the atoms' spin on one Nb, it has 2 As at 2.52 Å and 2 Sb at 2.71 Å, where Sn had 2 As at 2.63 Å and 2 Sb at 2.81 Å. At a charge of −1, with two unpaired electrons and 84% of the atoms' spin on one Nb, it has 2 As at 2.56 Å and 2 Sb at 2.77 Å, where Sn had 2 As at 2.63 Å and 2 Sb at 2.81 Å.", "The remaining notes are on the crystal's structure and ground state.", "In r²SCAN+rVV10, a gap as narrow as this crystal's is often half the real one, or less."]}, "run_times": {"this_property": ["Our DFT code, r²SCAN DFPT permittivity and Born charges with their ground state (8 atoms, 180 k-points, 891-point k-mesh for the density and further k-points of its own for the field's response): 3.6 min on 16 vCPUs (AMD EPYC).", "Our DFT code, RPA@r²SCAN dielectric matrix at one q-point with its ground state (8 atoms, 4 k-points, 930 empty bands, 150 eV screening cutoff): 33 s on 16 vCPUs (AMD EPYC).", "Our DFT code, DD-RSH-CAM single point (8 atoms, 75 k-points): 2.1 min on 16 vCPUs (AMD EPYC).", "Our DFT code, DD-RSH-CAM's screened stand-in single point with band energies, 2 runs (8 atoms, 75 k-points): 2.6 min (bands at 3 k-points) and 3.6 min (bands at 5 k-points) on 16 vCPUs (AMD EPYC).", "Our DFT code, r²SCAN single point, 2 runs (8 atoms): 11 s (45 k-points) and 29 s (180 k-points) on 4 vCPUs (AMD EPYC).", "Our DFT code, r²SCAN single point with band energies (8 atoms, 5×5×5 k-mesh, bands at 194 k-points): 17 s on 16 vCPUs (AMD EPYC).", "Our DFT code, r²SCAN single point with band energies, 2 runs (8 atoms, 5×5×5 k-mesh): 19 s (bands at 5 k-points) and 26 s (bands at 20 k-points) on 4 vCPUs (AMD EPYC).", "Our DFT code, HSE06 single point with band energies, 2 runs (8 atoms, 75 k-points): 2.2 min (bands at 3 k-points) and 3.0 min (bands at 5 k-points) on 16 vCPUs (AMD EPYC).", "Our DFT code, r²SCAN single point with band energies (8 atoms, 75 k-points, bands at 4 k-points): 13 s on 4 vCPUs (AMD EPYC).", "Our DFT code, r²SCAN DFPT permittivity and Born charges with their ground state (8 atoms, 36 k-points): 1.9 min on 16 vCPUs (AMD EPYC).", "Our DFT code, r²SCAN DFPT Γ-point phonons with their ground state (8 atoms, 36 k-points): 28 s on 16 vCPUs (AMD EPYC).", "pydefect, finite-size charge corrections, 29 runs: 2 to 4 s each on 4 vCPUs (AMD EPYC), summing to 62 s.", "Our DFT code, DD-RSH-CAM single point of the perfect supercell for the step to the valence-band top (48 atoms, 1 k-point): 20 s on 16 vCPUs (Intel Xeon).", "Our DFT code, DD-RSH-CAM single point with band edges for the step to the valence-band top (8 atoms, 100 k-points): 21 s on 16 vCPUs (Intel Xeon).", "Our DFT code, DD-RSH-CAM single point of a supercell, 5 runs (48 atoms, 1 k-point): from 3.7 min to 13 min (both of those: spin-polarised) on 4 vCPUs (Intel Xeon), summing to 35 min.", "Its runs, timed or not, include those on the perfect crystal, and the semilocal search for the defect's structures."]}}